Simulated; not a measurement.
{"formula": "MgSn5", "space_group": "C2/m", "property": "plasma frequency and Fermi velocity", "method": {"name": "r²SCAN", "program": "The DFT code and BoltzTraP2 26.3.1", "known_error": "In our tests on 28 metals, its plasma frequencies missed the measured ones by 13% in the median and were mostly too high, most of all in the magnets Fe and FeSn, at 1.7 and 2.6 times the measured."}, "notes": ["BoltzTraP2 interpolated the bands from 7743 irreducible k-points. The sums over the Fermi surface are at 300 K, without spin–orbit coupling. The plasma frequency is Drude's, unscreened. All electrons are taken to have one mean free path λ, which isn't calculated. Correlations that make electrons heavier are left out.", "The remaining notes are on the crystal's structure and ground state.", "r²SCAN puts grey tin, the reference for Sn, about 0.1 eV per atom too far below white tin, the metal (against the real difference in Mehl et al., arXiv:2010.07168). So a metal's formation energy can be about 0.1 eV too high for each Sn atom, as our fit to measured intermetallics also finds, with a wide scatter. That changes its energy above the hull only where elemental Sn is a competing phase."], "caution": "The crystal's structure or ground state is in some doubt; see the notes after the results.", "structure": {"cell": {"a": 13.412, "b": 3.461, "c": 6.996, "beta": 105.75}, "sites": [["Mg", "2a", 0, 0, 0], ["Sn", "2c", 0, 0, 0.5], ["Sn", "4i", 0.3337, 0, 0.6747], ["Sn", "4i", 0.34, 0, 0.1584]], "relaxed_in": "r²SCAN", "starting_structure": "a calculated one from the Alexandria database"}, "values": {"plasma_frequency_eV": 8.23, "rms_fermi_velocity_1e5_m_per_s": 11.7, "resistivity_times_mean_free_path_1e-16_ohm_m2": 8.94, "lowest_plasma_frequency_eV": 7.05, "highest_plasma_frequency_eV": 8.9, "resistivity_times_mean_free_path_along_best_axis_1e-16_ohm_m2": 7.88, "resistivity_times_mean_free_path_along_worst_axis_1e-16_ohm_m2": 11.5}, "ground_state": {"method": "r²SCAN", "program": "dft", "energy_above_hull_meV_per_atom": 218, "magnetic_order": "none"}, "notes_on_the_results": {"notes": ["The plasma frequency is 8.90 eV along b, 8.61 normal to the ab plane and 7.05 along a, with a root mean square of 8.23. On their own k-mesh, these sums have 0.50 states per eV and atom at the Fermi level.", "The resistivity times λ is 7.88 × 10⁻¹⁶ Ω m² along b, 8.25 at 3° from the normal to the ab plane and 11.5 at 3° from a, with a harmonic mean of 8.94.", "The remaining notes are on the crystal's structure and ground state.", "Started from a learned potential's guess instead, DFT relaxes the crystal into another form, with space group C2/m and 26.77 Å³ per atom, which is 31 meV per atom lower, and which the energy above the hull doesn't count.", "Another structure of this formula, one built by analogy with a form of BaSn₅, in space group P6/mmm, lies 14 meV per atom below the crystal."]}, "run_times": {"this_property": ["r²SCAN single point with band energies (6 atoms, 288 k-points, bands at 144 k-points): 16 s on 4 vCPUs (AMD EPYC).", "r²SCAN single point with band energies, 10 runs (6 atoms, 288 k-points): from 9 s (bands at 320 k-points) to 42 s (bands at 2,770 k-points) on 16 vCPUs (AMD EPYC), summing to 3.3 min.", "BoltzTraP2, band interpolation and Boltzmann transport, 4 runs (6 atoms, 6 bands): from 14 s (1,016 irreducible k-points) to 59 s (2,770 irreducible k-points) on 4 vCPUs (AMD EPYC), summing to 1.8 min.", "BoltzTraP2, band interpolation and Boltzmann transport (6 atoms, 6 bands, 7,743 irreducible k-points): 3.6 min on 32 vCPUs (AMD EPYC).", "Together these used 2.9 vCPU-hours."]}}